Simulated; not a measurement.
{"formula": "Sc2Co3Ge5", "space_group": "Cmc2_1", "property": "orbital make-up of the electronic states", "method": {"name": "r²SCAN, with Löwdin's projections of the states", "program": "our DFT code", "known_error": "In our tests on 61 crystals, our DFT code and VASP agreed within 0.05 eV on a centre and 1 point on a share nine times in ten, but another choice of orbitals often changes a share by 10 to 60% of itself, and typically moves a centre by 0.1 eV, or by 0.3 for an early metal's d and 0.7 for a metal's p."}, "notes": ["Our DFT code projects the states on free atoms' orbitals, made orthogonal by Löwdin's method, and our own script averages over energy, so counts and shares are approximate.", "A shell's centre is the mean energy of the middle 80% of its filled states, over all its element's atoms, and its marks are the means around their 10% and 90% points. Its count includes its share of the bonds, so a formally empty shell has one too.", "Energies are from the Fermi level, and states are counted down to −12 eV, or −17 for Sc 3d, Ge 4s and Ge 4p. A shell may have gaps between its marks, so its centre is a mean and needn't be a level. Weight in a distant band can pull a mark far out, and the centre too.", "Densities of states are of both spins, and are converged to about 5%, except beside narrow peaks and in dips. Those at the Fermi level are averaged over about 0.1 eV, so beside a steep edge they take in its tail.", "The rest of the states lies in shells that aren't named, such as most elements' outer s, or in no orbital, as between the atoms. Most metals' empty p shells aren't projected on, so their neighbours' counts and shares take in part of that weight.", "The d shell of Sc is wide enough to take in part of the neighbours' states, so its weight in the filled states and at the Fermi level can be too high.", "The remaining notes are on the crystal's structure and ground state.", "r²SCAN puts the magnetic metals Cr, Fe and Co too low in energy beside many of their compounds, so one that has been made can seem unstable, most of all where that element is among its competing phases."], "caution": "The crystal's structure or ground state is in some doubt; see the notes after the results.", "structure": {"cell": {"a": 3.915, "b": 23.398, "c": 6.439}, "sites": [["Sc", "4a", 0, 0.0234, 0], ["Sc", "4a", 0, 0.3264, 0.0153], ["Co", "4a", 0, 0.1062, 0.265], ["Co", "4a", 0, 0.2797, 0.5021], ["Co", "4a", 0, 0.4476, 0.2192], ["Ge", "4a", 0, 0.0957, 0.6308], ["Ge", "4a", 0, 0.2053, 0.2181], ["Ge", "4a", 0, 0.212, 0.7902], ["Ge", "4a", 0, 0.3826, 0.5158], ["Ge", "4a", 0, 0.4536, 0.8354]], "relaxed_in": "r²SCAN", "starting_structure": "a calculated one from the Alexandria database"}, "values": {"filled_shells": {"Sc 3d": {"electrons_per_atom": 2.0, "centre_eV": -2.3, "lower_mark_eV": -7.3, "upper_mark_eV": -0.4}, "Co 3d": {"electrons_per_atom": 8.0, "centre_eV": -1.62, "lower_mark_eV": -3.5, "upper_mark_eV": -0.6}, "Ge 4s": {"electrons_per_atom": 1.4, "centre_eV": -8.91, "lower_mark_eV": -11.5, "upper_mark_eV": -4.0}, "Ge 4p": {"electrons_per_atom": 2.9, "centre_eV": -3.64, "lower_mark_eV": -7.9, "upper_mark_eV": -0.9}}, "states_at_the_fermi_level_per_eV_per_atom": 0.45, "mean_states_per_eV_per_atom_in_ranges_from_the_fermi_level": {"−1.5 to 0 eV": 1.12, "−0.3 to 0 eV": 0.6, "0 to 0.3 eV": 0.34, "0 to 1.5 eV": 0.34}, "shares_at_the_fermi_level_percent": {"Co 3d": 50, "Ge 4p": 24, "Sc 3d": 18, "Ge 4s": 3, "the rest": 5}, "states_at_the_fermi_level_per_eV_per_atom_of_its_element": {"Sc 3d": 0.41, "Co 3d": 0.75, "Ge 4s": 0.026, "Ge 4p": 0.21}}, "ground_state": {"method": "r²SCAN", "program": "our DFT code", "energy_above_hull_meV_per_atom": 22, "magnetic_order": "none"}, "notes_on_the_results": {"notes": ["Within 1.5 eV of the Fermi level the density of states, per eV and atom and averaged over about 0.1 eV, is highest (1.88) at −1.35 eV. It stays above half of that from −1.83 to −0.53 eV, which reaches beyond those 1.5 eV. Within 1.5 eV of the Fermi level it is lowest (0.17) at +1.00 eV.", "The remaining notes are on the crystal's structure and ground state.", "Another structure of this formula, one built by analogy with a form of Y₂Co₃Ge₅, in space group C2/c, lies 7 meV per atom below the crystal."]}, "run_times": {"this_property": ["Our DFT code, r²SCAN single point with density of states (20 atoms, 486 k-points, 2,890-point k-mesh for the density of states): 20 min on 16 vCPUs (Intel Xeon)."]}}